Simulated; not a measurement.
{"formula": "Zr4NiBi2", "space_group": "I4/mcm", "property": "optical response and colour of a metal", "method": {"name": "r²SCAN", "program": "dft", "known_error": "In our tests on 21 metals, its reflectance near 633 nm missed the measured one by 4 percentage points in the median, but by 19 to 28 in copper, TiN and AuAl₂, and in an earlier test by 38 in VN."}, "notes": ["The spectrum is that of independent particles, without local fields or spin–orbit coupling. The free electrons' damping isn't calculated, but taken as 0.1 eV. The transitions between bands are smeared by 0.1 eV, and their lifetimes, which would smooth peaks and dips, are left out.", "A reflectance is a flat surface's at normal incidence, and the colour is that of its mirror reflection in daylight. They and ε are means over polarisations. The film is free-standing and has that mean ε, and the sunlight is AM1.5G. The sphere is far smaller than the wavelength, and a value for a range is a mean over photon energy. The dip is the lowest clear local minimum from 390 to 750 nm, and its place is only rough.", "The lowest plasmon is taken as the first energy at which ε₁ rises through zero with an ε₂ under 2, or under 5 if that zero is sharp. The strongest peak of energy loss can lie far higher. Over 8 eV ε₁ often grazes zero, so the plasmon can be many eV wide, and another zero could have counted. Its energy hasn't been tested against measurement."], "values": {"unscreened_plasma_energy_of_free_electrons_eV": 1.97, "least_unscreened_plasma_energy_over_polarisations_eV": 1.89, "polarisation_of_plasmon_and_onset": "along c", "lowest_plasmon_eV": 16.69, "interband_onset_eV": null, "reflectance_percent": {"450 nm": 42, "550 nm": 47, "633 nm": 46, "650 nm": 46}, "permittivity_at_633_nm": {"ε1": 4.1, "ε2": 16}, "dip_in_reflectance": {"wavelength_nm": 450, "reflectance_percent": 42}, "interband_ε2": {"0.5 eV": 39, "0.75 eV": 49, "1 eV": 35, "1.25 eV": 32, "1.5 eV": 27, "2 eV": 16, "3 eV": 15, "5 eV": 12}, "colour_CIELAB": {"L*": 74, "a*": 0, "b*": 4, "C*": 4}, "sunlight_absorbed_by_an_opaque_piece_percent": 47, "daylight_through_a_10_nm_film_percent": 28, "width_of_hyperbolic_range_eV": 0.0, "absorption_of_a_small_sphere_in_water_um2_per_um3": {"400 to 700 nm": 14, "700 to 1350 nm": 5.1}, "mean_interband_ε2_from_800_to_2500_nm": 37}, "structure": {"cell": {"a": 11.217, "c": 5.139}, "sites": [["Zr", "16k", 0.0821, 0.1998, 0], ["Ni", "4a", 0, 0, 0.25], ["Bi", "8h", 0.1417, 0.6417, 0]], "relaxed_in": "r²SCAN", "starting_structure": "a guess, made by putting other elements into another crystal's structure, and relaxing or resizing it with learned potentials"}, "ground_state": {"method": "r²SCAN", "program": "dft", "energy_above_hull_meV_per_atom": 57, "magnetic_order": "none"}, "notes_on_the_results": {"notes": ["The free electrons' plasma energy is 1.97 eV (1.9 across c and 2.1 along c). The plasmon is given for light polarised along c, where the crystal conducts best. That polarisation's ε₁ first rises through zero at 0.30 eV, but with an ε₂ of 61 that is too damped to count as a plasmon. The lowest zero that is sharp, or has little loss, is the plasmon at 16.69 eV.", "Up to 8 eV, the mean ε₂ of the transitions between bands has a local peak of 50 at 0.7 eV. For light polarised along c, the ε₂ of the transitions between bands is already over 1 at 0.3 eV, the lowest energy that is looked at, so no onset is given. A clear window, in which it stays under 1 just above the plasmon, is looked for only where the plasmon lies under 5 eV.", "The absorption of a small sphere of it in water has no strong, clear peak between 0.5 and 5 eV, but rises to 42 μm² per μm³ by 5 eV. The sphere's plasmon needs ε₁ near −3.5 and a small ε₂.", "From 4.01 eV to 4.84 eV, ε₁ is negative for one polarisation and positive for another, and that is the widest of several such stretches. But to count as hyperbolic it has to be larger in size than ε₂ in both, and no such range is 0.05 eV wide. Within that stretch it comes nearest at 4.24 eV, where ε is 1.4 + 12i across c and −1.8 + 16i along c."]}, "run_times": {"this_property": ["r²SCAN single point with independent-particle optics (14 atoms, 180 k-points, 90-point k-mesh for the optics, 239 bands, k·p interpolation between the k-points): 2.0 min on 4 vCPUs (AMD EPYC)."]}}